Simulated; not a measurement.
{"formula": "LaAmN2", "space_group": "R-3m", "property": "magnetic ground state among collinear orders", "method": {"name": "r²SCAN", "program": "dft", "known_error": "On compounds of Ce, Yb and the actinides in our tests, it told rightly whether a magnet has a net moment or is an antiferromagnet in 29 of 41, and gave moments to 30 of 43 that have no magnetic order."}, "notes": ["The moments are spins alone, and a site's is that within a sphere whose radius is about 0.4 of its atom's shortest bond.", "The values with spin–orbit coupling rest on a further run, with no atom moved and the spins started along c. All the others leave it out.", "The polarisation is averaged over about 0.1 eV.", "Nearly all the compounds of Am from which the hull is built are copies of like elements' compounds, so a missing competing phase is likelier than usual.", "A partly filled 5f shell has several states in r²SCAN, and a calculation can end in one that is up to 0.1 eV per atom above the lowest, with another gap and another ranking of the magnetic orders. In our tests, r²SCAN's volumes for metals with moments on americium ran from 4 to 15% too large. In our tests against measurement, r²SCAN bound trivalent americium too weakly, by about 0.8 eV for each Am atom, and tetravalent by 0.4. So it can make americium divalent where it really isn't.", "The moments on americium are the spins alone, without the orbital moment. In trivalent americium, the usual kind, the orbital moment cancels the spin, so americium may really have no moment.", "r²SCAN can give a metal moments that are too large, or that the real one lacks, and can choose the wrong order."], "caution": "Some of these results are doubtful; see the notes after them.", "structure": {"cell": {"a": 3.628, "c": 17.836}, "sites": [["La", "3a", 0, 0, 0], ["Am", "3b", 0, 0, 0.5], ["N", "6c", 0, 0, 0.2438]], "relaxed_in": "r²SCAN", "starting_structure": "a guess, made by putting other elements into another crystal's structure, with its cell estimated from like compounds, by learned potentials and a fit to DFT's volumes"}, "values": {"magnetic_order": "ferromagnetic", "kind_of_order_is_decided_in_this_method": true, "net_moment_μB_per_formula_unit": 5.97, "magnetisation_T": 1.03, "site_moments_μB": {"La": 0.06, "Am": 5.54, "N": -0.25}, "spin_polarisation_at_fermi_level_percent": 89, "with_spin_orbit": {"sizes_of_spin_moments_μB": {"Am": 5.3, "N": 0.22}, "net_spin_moment_μB_per_formula_unit": 5.76}, "without_it_on_the_same_k_points": {"sizes_of_spin_moments_μB": {"Am": 5.54, "N": 0.25}, "net_spin_moment_μB_per_formula_unit": 5.97}, "list_of_orders": [{"order": "parallel spins", "energy_meV_per_magnetic_atom": 0}, {"order": "spins opposed in none of the Am–Am pairs at 3.63 Å and half at 6.30 Å", "energy_meV_per_magnetic_atom": 5.9}, {"order": "spins opposed in none of the Am–Am pairs at 3.63 Å and all at 6.30 Å", "energy_meV_per_magnetic_atom": 17.3}, {"order": "spins opposed in 1/3 of the Am–Am pairs at 3.63 Å and 1/6 at 6.30 Å", "energy_meV_per_magnetic_atom": 111}]}, "ground_state": {"method": "r²SCAN", "program": "dft", "energy_above_hull_meV_per_atom": 44}, "notes_on_the_results": {"notes": ["By their coarse meshes of k-points, the list's energies can be several meV off.", "This is the lowest state found from 12 collinear starts. The list's distances and energies, per Am, are from rougher runs with fewer k-points, on the structure relaxed from parallel spins. With the two compared states relaxed and with the full k-points, the best other state lies 4.7 meV per Am higher. The list leaves out further states, from +170 up.", "It isn't a half-metal: the minority spin has a gap of 0.76 eV, but the Fermi level lies 0.17 eV above it. DFT can miss strong correlation in the 5f bands of americium, so the real states at the Fermi level may be quite different.", "Spin–orbit coupling takes the ground state's density of states at the Fermi level from 0.52 to 0.76 per eV per atom. So large a change may come from a sharp peak, and is then unreliable."]}}